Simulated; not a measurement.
{"formula": "Tl2PbOsO6", "space_group": "R-3", "property": "relaxed structure and formation energy", "method": {"name": "r²SCAN", "program": "dft", "known_error": "On oxides and halides in our tests, it missed measured formation enthalpies by 0.07 eV per atom and volumes by 1% on average. Its competing phases and elements may have used any of our builds. Put on one zero, their energies agreed within 0.13 meV per atom in nine of ten, but about one magnetic run in fifty ended in another state."}, "notes": ["A learned potential took the relaxation's first steps, and DFT finished it. No distortion of lower symmetry was looked for, except any that an order of spins or orbitals brings, so the crystal may be unstable against one.", "The values with spin–orbit coupling rest on a further run, with no atom moved. All the others leave it out. In our tests on four compounds of Pb, formation energies lay 0.12 eV per atom below measured enthalpies on average without the coupling, and 0.03 below with it.", "The hull is built from a list of measured and predicted phases of these elements, in the same method. Most of those were relaxed by a learned potential and then loosely by DFT, which in a few left the potential's cell as it was.", "In our tests the cohesive energies of 22 transition metals missed by 0.4 eV per atom on average, and a compound carries its elements' errors in proportion.", "Without spin–orbit coupling, which lowers free atoms of Tl, Pb, Bi and Po, the cohesive energy is too high.", "The formation energy is relative to hcp Tl, fcc Pb, hcp Os and O₂ molecules.", "Our list of phases has no other structure of this formula, so none was compared.", "Its two gaps alone don't show whether spin–orbit coupling has inverted the bands.", "With spin–orbit coupling a gap in r²SCAN is usually too narrow, unless the bands are inverted, so it needn't be nearer the real one than the gap without."], "caution": "Some of these results are doubtful; see the notes after them.", "values": {"formation_energy_eV_per_atom": -1.009, "energy_above_hull_meV_per_atom": 55, "cohesive_energy_eV_per_atom": 4.22, "band_gap_eV": 0.26, "gap_is_direct": false, "least_direct_gap_eV": 0.47, "density_g_per_cm3": 9.72, "volume_Å3_per_atom": 15.41, "magnetic_order": "none", "formation_energy_with_spin_orbit_eV_per_atom": -0.942, "band_gap_with_spin_orbit_eV": 0.14, "least_direct_gap_with_spin_orbit_eV": 0.35, "dimensions_of_bonding": 3, "is_polar": false, "nearest_neighbours_Å": {"Os–O": 1.86, "Pb–O": 2.52, "Tl–O": 2.63}, "neighbours": {"Tl": "6 O (3 at 2.63 and 3 at 2.81 Å) [3 more O at 3.16 Å]", "Pb": "6 O at 2.52 Å [PbO₆ octahedron, angles 82 to 98°]", "Os": "6 O at 1.86 Å [OsO₆ octahedron]", "O": "1 Os at 1.86 Å, 1 Pb at 2.52 Å and 2 Tl at 2.63 and 2.81 Å"}, "shortest_distances_of_other_pairs_Å": {"Tl–Os": 3.45, "Tl–Pb": 3.52}, "lowest_mixture_of_other_formulas": [{"formula": "Tl2OsO5", "space_group": "P6_3/m", "share_of_atoms": 0.8, "formation_energy_eV_per_atom": -1.019, "structure_is_by_analogy": true}, {"formula": "PbO", "space_group": "P4/nmm", "share_of_atoms": 0.2, "formation_energy_eV_per_atom": -1.248, "structure_is_from": "the Materials Project"}], "energy_above_that_mixture_meV_per_atom": 55}, "structure": {"cell": {"a": 6.188, "c": 13.946}, "sites": [["Tl", "6c", 0, 0, 0.2524], ["Pb", "3a", 0, 0, 0], ["Os", "3b", 0, 0, 0.5], ["O", "18f", 0.0657, 0.4535, 0.2445]], "relaxed_in": "r²SCAN", "before_relaxation": {"source": "a calculated one, made by putting other elements into a structure from the Materials Project or the Crystallography Open Database and relaxing it with the learned potential PET-OMat", "space_group": "R-3", "cell": {"a": 6.215, "c": 14.452}, "sites": [["Tl", "6c", 0, 0, 0.2537], ["Pb", "3a", 0, 0, 0], ["Os", "3b", 0, 0, 0.5], ["O", "18f", 0.0597, 0.456, 0.2424]]}}, "notes_on_the_results": {"notes": ["With a gap as narrow as this crystal's, r²SCAN can put the wrong valley lowest, as it does in Ge.", "In a separate calculation of its elastic constants at 0 K, a strain lowered the structure's energy, so it came out mechanically unstable. These values are for it undistorted.", "Through its 6 O, Tl shares a face with 1 Os, edges with 3 Tl and 3 Pb, and corners with 3 Os. Through its 6 O, Pb shares edges with 6 Tl, and corners with 6 Os. Through its 6 O, Os shares faces with 2 Tl, and corners with 6 Tl and 6 Pb.", "No moments survive from a start with parallel spins.", "The band gap is indirect, from the zone-boundary point k = (0, 0, 1.5) to Γ. The least direct gap lies at Γ. Here k is in the reciprocal axes of the conventional cell.", "In r²SCAN, a gap as narrow as this crystal's is often half the real one, or less."]}, "run_times": {"relaxation_and_ground_state": ["The learned potential PET-MAD, first guess at the structure, which DFT may not use (10 atoms): 13 s on 4 vCPUs (AMD EPYC).", "r²SCAN single point, 3 runs (10 atoms): from 5 s (80 k-points) to 12 s (400 k-points) on 4 vCPUs (Intel Xeon), summing to 26 s.", "r²SCAN relaxation, 2 runs (10 atoms, 7×7×7 k-mesh): 7 s (2 steps) and 9 s (6 steps) on 16 vCPUs.", "r²SCAN relaxation (10 atoms, 5×5×5 k-mesh, 5 steps): 18 s on 4 vCPUs (Intel Xeon).", "r²SCAN single point with band energies (10 atoms, 162 k-points, bands at 146 k-points): 9 s on 16 vCPUs (AMD EPYC).", "r²SCAN single point with band energies, 2 runs (10 atoms, 162 k-points): 7 s (bands at 15 k-points) and 10 s (bands at 35 k-points) on 4 vCPUs (Intel Xeon).", "r²SCAN+SOC single point with band energies, 2 runs (10 atoms, 80 k-points): 6 s (bands at 6 k-points) and 9 s (with a search for the band edges over many further k-points) on 16 vCPUs.", "Together these used 16 vCPU-minutes."]}}